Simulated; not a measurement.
{"formula": "LiBaZr2F11", "space_group": "I4/m", "property": "band gap under pressure", "method": {"name": "r²SCAN, from cells of slightly less and more volume with the shape and atoms relaxed, at 0 K", "program": "dft", "known_error": "In our tests of r²SCAN on nine mostly stiff crystals without moments, the gap's dE/d ln V was on average 1.0 eV from the measured one and its dE/dP 7 meV per GPa, though a soft crystal's error per GPa can be many times that."}, "notes": ["The remaining notes are on the crystal's structure and ground state.", "The gap of a halide in r²SCAN is typically 25 to 35% too narrow, by our tests."], "values": {"gap_slope_with_pressure_meV_per_GPa": 36.5, "gap_slope_with_log_volume_eV": -2.39, "least_direct_gap_slope_with_log_volume_eV": -2.42, "hydrostatic_bulk_modulus_GPa": 65.4}, "structure": {"cell": {"a": 8.182, "c": 11.259}, "sites": [["Li", "4d", 0, 0.5, 0.25], ["Ba", "4e", 0, 0, 0.1943], ["Zr", "8h", 0.2145, 0.3618, 0], ["F", "4c", 0, 0.5, 0], ["F", "8h", 0.118, 0.8116, 0], ["F", "16i", 0.0726, 0.2062, 0.3951], ["F", "16i", 0.1104, 0.3246, 0.1642]], "relaxed_in": "r²SCAN", "starting_structure": "a measured one from the Crystallography Open Database"}, "ground_state": {"method": "r²SCAN", "program": "dft", "energy_above_hull_meV_per_atom": 0, "band_gap_eV": 6.72, "magnetic_order": "none"}, "notes_on_the_results": {"notes": ["With 2% less and more volume (steps of 0.02 in ln V), and the shape and atoms relaxed, the pressure changes by +1.38 and −1.23 GPa, which is a bulk modulus of 65.4 GPa. Each 1% of volume changes a by 0.32% and c by 0.35%.", "The r²SCAN gap changes by +47 meV when squeezed and by −48 meV when stretched, so dE/d ln V is −2.39 eV and dE/dP is 36.5 meV per GPa.", "The least direct gap changes by +49 meV when squeezed and by −48 meV when stretched, so its dE/d ln V is −2.42 eV and its dE/dP is 37.0 meV per GPa."]}, "run_times": {"this_property": ["r²SCAN relaxation in a fixed cell, 5 runs (30 atoms, 5×5×5 k-mesh): from 14 s (5 steps) to 26 s (6 steps) on 16 vCPUs (AMD EPYC), summing to 90 s.", "r²SCAN single point with band energies, 3 runs (30 atoms, 3×3×3 k-mesh): from 7 s to 8 s (both of those: bands at 14 k-points) on 16 vCPUs (AMD EPYC), summing to 23 s.", "Together these used 30 vCPU-minutes."]}}